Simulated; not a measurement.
{"formula": "NaCu(CO3)2", "space_group": "R-3", "property": "effective masses", "method": {"name": "r²SCAN without spin–orbit coupling or phonons, as the bare bands' conductivity masses, averaged over each edge's carriers at 300 K", "program": "The DFT code and BoltzTraP2 26.3.1"}, "notes": ["A carrier's mass is the harmonic mean over directions.", "The distance to the next band is the least at one k-point, among the states within 0.1 eV of the edge.", "A density-of-states mass is that of one band with both spins which would hold as many carriers.", "The moments are held in their order, which a real crystal may have lost at 300 K. Another order, even of nearly the same energy, can halve or double a heavy mass.", "Values are capped at 50 mₑ. A heavier mass is only rough, and the interpolation's noise can make it far too light.", "Coordinates of k are in the reciprocal axes of the conventional cell.", "The remaining notes are on the crystal's structure and ground state.", "r²SCAN can choose the wrong magnetic order, or give one to a crystal that really has none."], "caution": "Some of these results are doubtful; see the notes after them.", "values": {"electron_mass_mₑ": 12, "electron_masses_by_direction_mₑ": {"in the ab plane": 8.7, "along c": 36}, "electron_density_of_states_mass_mₑ": 15, "effective_density_of_conduction_states_at_300_K_per_cm3": 1.5e+21, "conduction_bottom_at": "near k = (0.19, 0.19, 1.39)", "distance_to_the_next_conduction_band_of_its_spin_eV": 0.0, "distance_to_the_conduction_bottom_of_the_other_spin_eV": 4.66, "hole_mass_mₑ": 4.1, "hole_masses_by_direction_mₑ": {"in the ab plane": 2.8, "along c": "over 50"}, "hole_density_of_states_mass_mₑ": 11, "effective_density_of_valence_states_at_300_K_per_cm3": 9.8e+20, "valence_top_at": "zone-boundary point k = (0.5, 0, 0.5)", "distance_to_the_next_valence_band_of_its_spin_eV": 0.06, "distance_to_the_valence_top_of_the_other_spin_eV": 0.07}, "structure": {"cell": {"a": 4.672, "c": 16.036}, "sites": [["Na", "3a", 0, 0, 0], ["Cu", "3b", 0, 0, 0.5], ["C", "6c", 0, 0, 0.2365], ["O", "18f", 0.0276, 0.2871, 0.2385]], "relaxed_in": "r²SCAN", "starting_structure": "a calculated one from the Alexandria database"}, "ground_state": {"method": "r²SCAN", "program": "dft", "energy_above_hull_meV_per_atom": 0, "magnetic_order": "ferromagnetic", "kind_of_order_is_decided_in_this_method": false}, "notes_on_the_results": {"notes": ["Holes, whose edge lies at the zone-boundary point k = (0.5, 0, 0.5): 2.76 mₑ in the ab plane and 550 along c, with a harmonic mean of 4.13. Their density-of-states mass, that of one band with both spins which would hold as many carriers as all their valleys do, is 11.5 mₑ. At the edge's own wavevector, the next band of its spin lies 0.52 eV lower. Among the states within 0.1 eV of the edge, that vertical distance falls to about 0.06 eV. The other spin's edge lies about 0.07 eV lower.", "HSE06 puts the valence top at zone-boundary point k = (0, 0.5, 1), so the holes' masses may differ from these.", "The gap of these bands, 1.07 eV, is well under HSE06's, 2.11, but HSE06 can overstate the gaps of such compounds, so either may be the nearer.", "The remaining notes are on the crystal's structure and ground state.", "The magnetic order is undecided, since the lowest states are too close to rank with confidence.", "Without a U, the gap in r²SCAN of a compound with moments on an open d shell can be several times too narrow."], "on_the_method": {"known_error": "We have no test on magnets or on bands as narrow as its electrons' and holes', whose masses depend strongly on the functional, and whose real carriers often hop as small polarons."}}, "run_times": {"this_property": ["r²SCAN single point with band energies, 6 runs (10 atoms, 8×8×8 k-mesh, spin-polarised): from 8 s (bands at 320 k-points) to 19 s (bands at 114 k-points) on 16 vCPUs, summing to 80 s.", "BoltzTraP2, band interpolation and Boltzmann transport (10 atoms, 5 bands, 483 irreducible k-points): 11 s on 4 vCPUs (AMD EPYC).", "Together these used 22 vCPU-minutes."]}}